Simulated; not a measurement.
{"formula": "Sr2RhPtGa4", "space_group": "Amm2", "property": "electric field gradients and quadrupole couplings", "method": {"name": "r²SCAN", "program": "dft", "known_error": "These runs use's own PAW data, which differ from the ground state's."}, "notes": ["The gradients are for atoms at rest. Vzz is the tensor's principal value of largest size. A coupling is the size of eQVzz/h, for the isotope's tabulated quadrupole moment Q (Stone, IAEA, INDC(NDS)-0833, 2021). A site's number counts its element's sites in the structure's order.", "Spin–orbit coupling is left out, which can move the gradients at and beside Pt. In our tests it moved some heavy elements' by next to nothing, and Bi's in Bi₂Se₃ by over half.", "We haven't compared a gradient at Pt with measurement, so the known error doesn't cover it."], "caution": "Some of these results are doubtful; see the notes after them.", "values": {"sites": {"Sr1": {"Vzz_1e21_V_per_m2": -6.9, "asymmetry": 0.88, "isotope": "87Sr", "quadrupole_coupling_size_MHz": 50.9, "highest_NQR_line_MHz": 7.91}, "Sr2": {"Vzz_1e21_V_per_m2": -7.12, "asymmetry": 0.73, "isotope": "87Sr", "quadrupole_coupling_size_MHz": 52.5, "highest_NQR_line_MHz": 8.37}, "Rh": {"Vzz_1e21_V_per_m2": 6.95, "asymmetry": 0.08}, "Pt": {"Vzz_1e21_V_per_m2": 19.9, "asymmetry": 0.34, "Vzz_axis": "along c"}, "Ga1": {"Vzz_1e21_V_per_m2": 8.49, "asymmetry": 0.31, "isotope": "69Ga", "quadrupole_coupling_size_MHz": 35.1, "highest_NQR_line_MHz": 17.8}, "Ga2": {"Vzz_1e21_V_per_m2": 7.72, "asymmetry": 0.21, "isotope": "69Ga", "quadrupole_coupling_size_MHz": 31.9, "highest_NQR_line_MHz": 16.1}}}, "structure": {"cell": {"a": 7.371, "b": 4.173, "c": 11.193}, "sites": [["Sr", "2a", 0, 0, 0], ["Sr", "2b", 0.5, 0, 0.1067], ["Rh", "2a", 0, 0, 0.2696], ["Pt", "2b", 0.5, 0, 0.8334], ["Ga", "4c", 0.1881, 0, 0.7254], ["Ga", "4c", 0.3029, 0, 0.3793]], "relaxed_in": "r²SCAN", "starting_structure": "a calculated one from the Open Quantum Materials Database"}, "ground_state": {"method": "r²SCAN", "program": "dft", "energy_above_hull_meV_per_atom": 41, "magnetic_order": "none"}, "notes_on_the_results": {"notes": ["By Löwdin's projections in the DFT code, Pt's d orbitals hold 9.01 electrons, and dxy + dx²−y² − (dxz + dyz)/2 − dz² is −0.09, with z along the axis of Vzz. These counts move charge from anions to cations, so they compare only between sites with like neighbours, and to about 0.03 electron. A positive imbalance makes Vzz more positive, but uneven p orbitals, which aren't counted, often outweigh it.", "The gradient at Pt is what is left of large parts that cancel.", "At Sr1, Sr2, Rh, Ga1 and Ga2, a coarser mesh of k-points may change the gradient by up to a quarter, or by 0.04 × 10²¹ V/m² where it is small.", "Where the asymmetry is near 1, Vzz's sign and axis say little."]}, "run_times": {"this_property": ["r²SCAN single point with electric field gradients (8 atoms, 2,240 k-points): 2.8 min on 4 vCPUs (Intel Xeon).", "r²SCAN single point with electric field gradients on a coarser k-mesh as a check (8 atoms, 1,080 k-points): 2.0 min on 4 vCPUs (Intel Xeon).", "r²SCAN single point (8 atoms, 540 k-points): 49 s on 4 vCPUs (AMD EPYC).", "Together these used 22 vCPU-minutes."]}}